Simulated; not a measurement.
{"formula": "CaRu0.5Rh0.5O3", "space_group": "Pnma", "property": "random alloy", "of": {"alloy": "CaRu1-xRhxO3", "x": 0.5}, "method": {"name": "r²SCAN on a special quasirandom cell of 80 atoms, at 0 K and without the entropy of mixing", "program": "The DFT code, and icet 4.0 for the arrangement", "known_error": "We have no test on such alloys, and in our tests on eight alloys of two metals, the mixing energy missed the measured or fitted one by 17 meV per atom on average, and by 48 in Cu–Au."}, "notes": ["In our tests on metals, r²SCAN made strong magnets' moments 14% too large on average, and gave moments to many that have no magnetic order, which can also shift a mixing energy.", "Without a U, r²SCAN's gap in a compound with moments on an open d shell can be several times too narrow, or missing.", "The distances are means over each shared site's 6 nearest atoms.", "The formation energy is relative to fcc Ca, fcc Rh, hcp Ru and O₂ molecules."], "structure": {"cell": {"a": 5.56, "b": 7.647, "c": 5.328}, "sites": [["Ca", "4c", 0.0624, 0.25, 0.483], [{"Ru": 0.5, "Rh": 0.5}, "4a", 0, 0, 0], ["O", "4c", 0.4701, 0.25, 0.5991], ["O", "8d", 0.2002, 0.5501, 0.695]], "relaxed_in": "r²SCAN", "starting_structure": "one between the relaxed CaRuO3 and CaRhO3, both begun in the structure of CaRuO3, which is a measured one from the Crystallography Open Database"}, "values": {"mixing_energy_meV_per_atom": -24.5, "interaction_parameter_eV_per_shared_site": -0.49, "formation_energy_eV_per_atom": -2.009, "net_spin_moment_μB_per_atom": 0.3, "mean_sizes_of_spin_moments_in_atomic_spheres_μB": {"Rh": 0.27, "Ru": 1.34, "O": 0.14}, "density_g_per_cm3": 5.57, "volume_Å3_per_atom": 11.33, "volume_above_vegards_law_percent": 0.3, "mean_nearest_neighbour_distances_Å": {"Ru–O": 1.97, "Rh–O": 2.03}}, "ground_state": {"method": "r²SCAN", "program": "dft", "energy_above_hull_meV_per_atom": 15}, "notes_on_the_results": {"notes": ["Among measured and predicted phases the hull is of Ca2RhRuO6 (P2_1/c), and lies 40 meV per atom below the end members in this structure, from which the mixing energy is taken.", "The mixing energy takes the end members on the cell's own k-points, and would be −24.5 meV per atom with them on their usual meshes. In our tests on small cells of metals, the k-points left errors of up to 4 meV per atom in the mixing energy.", "The cell's spins were started in the ferromagnetic order that was found for CaRuO3, but any on Rh as they lie in CaRhO3. No other start was tried, so a lower state may exist, and a real alloy's spins may be disordered. The mixing energy is taken from each end member's own lowest state, which for CaRhO3 is ferromagnetic.", "Spin–orbit coupling is left out, though it is strong on Rh and Ru, and can change or remove the moments, and with them the order and any gap.", "The structure is the supercell's average, in CaRuO3's symmetry, and the atoms lie up to 0.08 Å from its sites. A learned potential took the relaxation's first steps, and DFT finished it.", "The crystal lies 15 meV per atom above another structure of this formula, one built by analogy with a form of Ca₂ScRuO₆, in space group P2_1/c. That structure has a formation energy of −2.024 eV per atom and 11.3 Å³ per atom, and is listed with 20 atoms in its primitive cell. On its own mesh of k-points, that structure's gap is 0.2 eV in r²SCAN (a full calculation may find another magnetic order, and a gap that differs by about 1 eV)."]}, "run_times": {"this_property": ["r²SCAN single point, 19 runs: from 9 s (20 atoms, 120 k-points, light settings) to 4.5 min (40 atoms, 54 k-points, spin-polarised, light settings) on 4 vCPUs, summing to 26 min.", "r²SCAN single point, 7 runs (spin-polarised): from 6 s (20 atoms, 144 k-points, light settings) to 77 s (40 atoms, 60 k-points, light settings) on 16 vCPUs, summing to 3.6 min.", "r²SCAN single point (40 atoms, 224 k-points, spin-polarised): 5 s on one H100 GPU.", "r²SCAN relaxation (20 atoms, 200 k-points, spin-polarised, 6 steps): 74 s on 4 vCPUs (Intel Xeon 6975P-C).", "r²SCAN relaxation, 2 runs (spin-polarised): 42 s (20 atoms, 392 k-points, 4 steps) and 1.8 min (40 atoms, 96 k-points, 6 steps) on 16 vCPUs.", "r²SCAN relaxation, 3 runs (spin-polarised, 5 steps): from 4 s (20 atoms, 180 k-points) to 6 s (40 atoms, 96 k-points) on one H100 GPU, summing to 16 s.", "r²SCAN single point with band energies, 2 runs (20 atoms, 448 k-points, spin-polarised): 32 s (bands at 4 k-points) and 56 s (bands at 172 k-points) on 16 vCPUs (Intel Xeon).", "The learned potential PET-MAD, first guess at the structure, which DFT may not use (20 atoms): 11 s on 4 vCPUs (AMD EPYC).", "r²SCAN single point, 2 runs (20 atoms): 13 s (144 k-points, light settings) and 21 s (54 k-points, spin-polarised) on 4 vCPUs (Intel Xeon).", "r²SCAN single point, 30 runs (spin-polarised): from 9 s (20 atoms, 210 k-points, light settings) to 8.7 min (80 atoms, 120 k-points) on 16 vCPUs, summing to 35 min.", "r²SCAN relaxation, 6 runs (spin-polarised): from 20 s (20 atoms, 180 k-points, 5 steps) to 5.9 min (80 atoms, 60 k-points, 5 steps) on 16 vCPUs, summing to 15 min.", "r²SCAN single point with band energies, 2 runs (20 atoms, 512 k-points, spin-polarised): 33 s (bands at 22 k-points) and 34 s (bands at 205 k-points) on 16 vCPUs.", "The learned potential PET-OMat, relaxations of the shaken end members, with the choice of their supercell (80 atoms): 46 s on 4 vCPUs (AMD EPYC).", "icet and the learned potential PET-OMat, search for a special quasirandom structure, and its relaxation to start DFT from (80 atoms): 50 s on 4 vCPUs (AMD EPYC).", "Together these used 18 vCPU-hours and 21 s of an H100.", "Its runs, timed or not, include those on its pure end members."]}}